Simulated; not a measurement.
{"formula": "MnCu3", "space_group": "Pm-3m", "property": "phonon-limited electrical resistivity", "method": {"name": "Harmonic phonons and their coupling to each spin's electrons by linear response in PBEsol, without spin–orbit coupling, and then the Boltzmann equation with the spins held in the ground state's order, whose result our own script scales to the converged plasma energies", "program": "our DFT code", "known_error": "It leaves out magnons and disorder of the spins, and in our tests it gave 0.24 to 0.79 times the measured resistivities of seven magnets that are ordered at 300 K, and Fe's current a polarisation of 21%, against 77% measured in a film (arXiv:2412.20531)."}, "notes": ["The resistivity is the ordered model's. Scattering by disorder is left out, and can far outweigh the phonons', so the disordered alloy's may be many times higher.", "The mesh of phonons stands for a supercell 13 Å wide.", "The resistivity that is given without an axis is the inverse of the conductivity's mean over directions, any mean free path is a mean too, and each plasma energy a root mean square.", "Magnons and disorder of the spins are left out. They add to the resistivity and mix the two spins' currents, the more so the nearer the ordering temperature is, which isn't calculated here.", "A magnet's phonons are interpolated plainly, with no correction from the mesh for the Fermi surface, which can put λ a fifth or more off.", "These numbers are for spins that are held in order, which can itself make directions differ. If the real crystal orders only below 300 K, or not at all, then at 300 K its current isn't polarised, and any disordered moments may scatter more than the phonons do.", "It's in PBEsol since our DFT code's linear response in r²SCAN doesn't take magnets.", "The remaining notes are on the crystal's structure and ground state.", "r²SCAN can give a metal moments that are too large, or that the real one lacks, and can choose the wrong order."], "caution": "The crystal's structure or ground state is in some doubt; see the notes after the results.", "values": {"resistivity_300K_microohm_cm": 15, "resistivity_by_axis_300K_microohm_cm": {"a": 13, "c": 21}, "current_weighted_mean_free_path_300K_nm": 7.4, "size_of_the_currents_spin_polarisation_percent": 0, "carriers_by_spin": {"each": {"plasma_energy_eV": 3.2, "states_at_fermi_level_per_eV_per_atom": 0.31, "electron_phonon_coupling_lambda": 0.24, "transport_electron_phonon_coupling": 0.27}}}, "structure": {"cell": {"a": 3.673}, "sites": [["Mn", "1a", 0, 0, 0], ["Cu", "3c", 0, 0.5, 0.5]], "relaxed_in": "r²SCAN", "starting_structure": "an ordered model of a disordered alloy, made by putting other elements into a structure from the Materials Project or the Crystallography Open Database and relaxing it with the learned potential PET-OMat"}, "ground_state": {"method": "r²SCAN", "program": "our DFT code", "energy_above_hull_meV_per_atom": 51, "magnetic_order": "antiferromagnetic"}, "repeats": [{"of": "the Boltzmann equation for a magnet", "report": ["Resistivity of a magnet: ABINIT couldn't repeat it. On the meshes that this cell needs, the calculation could outlast the 20 hours that a run is given here."]}], "notes_on_the_results": {"notes": ["The values aren't for the structure given, but for the one to which it relaxes again in PBEsol, where its volume is 3.5% smaller. The moments within its atoms' spheres are 10% smaller than the ground state's.", "The two spins conduct alike along every direction, so the current isn't polarised.", "Any mean free path isn't scaled to the converged plasma energies, and its convergence wasn't checked. With an eighth of the points on the mesh for the Fermi surface, the resistivity differs by up to 4%. For any spin that carries much of the current, the full mesh's density of states is within 3% of the converged one. The phonons' own mesh wasn't refined. The phonons were calculated directly at only some of the wavevectors that would double the magnetic cell, so an instability there could be missed. They are only interpolated at q = (0, 0, 0.25), q = (0.5, 0, 0.25) and q = (0.5, 0.5, 0.25) in the reciprocal axes of the cell that is given.", "The remaining notes are on the crystal's structure and ground state.", "Another structure of this formula, one from the Materials Project in space group P6_3/mmc, lies 16 meV per atom below the crystal.", "In its magnetic order, a distortion strains the crystal by up to 1.4%, which is averaged out in the structure that is given."]}, "run_times": {"this_property": ["Our DFT code, PBEsol single point, 2 runs (8 atoms, spin-polarised): 4 s (100 k-points) and 15 s (968 k-points) on 4 vCPUs (AMD EPYC).", "Our DFT code, PBEsol relaxation (8 atoms, 384 k-points, spin-polarised, 5 steps): 11 s on 4 vCPUs (AMD EPYC).", "Our DFT code, PBEsol DFPT electron–phonon coupling with its ground state and Boltzmann resistivity (8 atoms, 432 k-points, 16-point q-mesh, 8,192-point fine k- and q-mesh, spin-polarised): 40 min on 60 vCPUs (Intel Xeon).", "Together these used 40 vCPU-hours."]}}